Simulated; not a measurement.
{"formula": "WIr3Ga2", "space_group": "P4/mmm", "property": "Bader charges", "method": {"name": "r²SCAN, with Bader's analysis of the density", "program": "our DFT code", "known_error": "In our tests on over 100 crystals, our DFT code's and VASP's mean charges of an element differed by 0.01 e in the median, and by about 0.3 e at most, in perchlorates, where our DFT code's match a calculation with all the electrons."}, "notes": ["A Bader charge is not an oxidation state: in a salt it's usually smaller, and in an alloy it also counts how the atoms share the space.", "Our own script averages the atoms' charges, and gives any maximum of the density on a bond between two like atoms of a non-metal or metalloid to those atoms.", "Electrons between the atoms, as in an electride, count as an atom's unless the density has a maximum there.", "The values leave out spin–orbit coupling."], "values": {"mean_charges_e": {"W": 1.04, "Ir": -0.89, "Ga": 0.82}, "mean_basin_volumes_Å3": {"W": 13.0, "Ir": 17.4, "Ga": 9.9}}, "structure": {"cell": {"a": 2.853, "c": 10.463}, "sites": [["W", "1a", 0, 0, 0], ["Ir", "1d", 0.5, 0.5, 0.5], ["Ir", "2h", 0.5, 0.5, 0.1771], ["Ga", "2g", 0, 0, 0.3415]], "relaxed_in": "r²SCAN", "starting_structure": "a calculated one from the Alexandria database"}, "ground_state": {"method": "r²SCAN", "program": "our DFT code", "energy_above_hull_meV_per_atom": 52, "magnetic_order": "none"}, "run_times": {"this_property": ["Our DFT code, r²SCAN single point with Bader charges (6 atoms, 1,014 k-points): 15 s on 4 vCPUs (AMD EPYC)."]}}